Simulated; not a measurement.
{"series": "Core levels after adsorption of the methylaluminium chlorides on bare Ru(0001)", "what_changes": "the number of Cl", "about": "These values are gathered from the members' own records, and the series may have further members that aren't given here. A pair of members is compared in the methods that have both. The methods disagree on it if two put it in opposite orders, each by more than any stated margin, and it's otherwise too close to tell if one is within that margin. Signs are counted likewise. A percentage is null where the mean size is within the margin. Agreement between methods doesn't show that they're right.", "quantities": [{"quantity": "Al 2p3/2 binding energy from the Fermi level, in eV", "methods_and_checks": ["Plane-wave PAW DFT in VASP 6.6.1, as the difference of total energies with and without a core hole, corrected on a surface for the hole's periodic images. Each functional takes the same structure, which r²SCAN+rVV10 in our DFT code relaxed, mostly from a learned potential's proposal. Each element's binding energies are tied to one measured line, so the functionals' agreement on their size shows little, and it's their changes between members that test them. The runs have a frozen core, and on our test molecules r²SCAN's 2p shifts of Al, Si, P and S were on average 6 to 7% larger than all-electron PySCF's, by up to 0.6 eV, and some metals' were off by as large a share or more. A small shift whose initial- and final-state parts nearly cancel can be off by a larger one. A member with unlike atoms of an element gives the sort that its note names. Unless the quantity names an element, that atom can be of another element from one member to the next, as the one that binds comes first. Outside metals each face has its own zero, its vacuum level, so a change of binding energy between faces includes that of their potentials, and spectra wouldn't show it as it stands. Members can differ in their site and coverage, and their own records have the known errors."], "members": [{"member": "AlMe3", "note": "2p3/2 of Al in AlMe3, bonded to 3 C, and to 3 Ru of the surface; its sort is unchecked against measurements", "r²SCAN": 72.62, "RPBE": 72.63, "PBEsol": 72.55}, {"member": "AlMe2Cl", "note": "2p3/2 of Al in AlMe2Cl, bonded to 2 C and Cl, and to 3 Ru of the surface; its sort is unchecked against measurements", "r²SCAN": 72.9, "RPBE": 72.88, "PBEsol": 72.81}, {"member": "AlMeCl2", "note": "2p3/2 of Al in AlMeCl2, bonded to C and 2 Cl, and to 3 Ru of the surface; its sort is unchecked against measurements", "r²SCAN": 73.06, "RPBE": 73.07, "PBEsol": 73.0}, {"member": "AlCl3", "note": "2p3/2 of Al in AlCl3, bonded to 3 Cl, and to 3 Ru of the surface; its sort is unchecked against measurements", "r²SCAN": 73.56, "RPBE": 73.52, "PBEsol": 73.43}], "agreement": {"margin": 0.1, "all methods": {"on_each_member's_sign": {"agree": 4, "disagree": 0}, "on_each_pair's_order": {"agree": 6, "disagree": 0}}, "RPBE against r²SCAN": {"on_each_member's_sign": {"agree": 4, "disagree": 0}, "on_each_pair's_order": {"agree": 6, "disagree": 0}, "mean_difference": -0.01, "mean_absolute_difference_as_percent_of_the_mean_size": 0.0, "mean_absolute_difference_in_changes_between_members_as_percent_of_their_mean_size": 6.0}, "PBEsol against r²SCAN": {"on_each_member's_sign": {"agree": 4, "disagree": 0}, "on_each_pair's_order": {"agree": 6, "disagree": 0}, "mean_difference": -0.0875, "mean_absolute_difference_as_percent_of_the_mean_size": 0.1, "mean_absolute_difference_in_changes_between_members_as_percent_of_their_mean_size": 7.7}}}, {"quantity": "shift of the named atom's line from the free molecule's, in eV", "methods_and_checks": ["Plane-wave PAW DFT in VASP 6.6.1, as the difference of total energies with and without a core hole, corrected on a surface for the hole's periodic images. Each functional takes the same structure, which r²SCAN+rVV10 in our DFT code relaxed, mostly from a learned potential's proposal. Each element's binding energies are tied to one measured line, so the functionals' agreement on their size shows little, and it's their changes between members that test them. The runs have a frozen core, and on our test molecules r²SCAN's 2p shifts of Al, Si, P and S were on average 6 to 7% larger than all-electron PySCF's, by up to 0.6 eV, and some metals' were off by as large a share or more. A small shift whose initial- and final-state parts nearly cancel can be off by a larger one. A member with unlike atoms of an element gives the sort that its note names. Unless the quantity names an element, that atom can be of another element from one member to the next, as the one that binds comes first. Outside metals each face has its own zero, its vacuum level, so a change of binding energy between faces includes that of their potentials, and spectra wouldn't show it as it stands. Members can differ in their site and coverage, and their own records have the known errors."], "members": [{"member": "AlMe3", "note": "2p3/2 of Al in AlMe3, bonded to 3 C, and to 3 Ru of the surface; counted from free AlMe3's Al bonded to 3 C; its sort is unchecked against measurements", "r²SCAN": -1.67, "RPBE": -1.78, "PBEsol": -1.59}, {"member": "AlMe2Cl", "note": "2p3/2 of Al in AlMe2Cl, bonded to 2 C and Cl, and to 3 Ru of the surface; counted from free AlMe2Cl's Al bonded to 2 C and Cl; its sort is unchecked against measurements", "r²SCAN": -2.51, "RPBE": -2.59, "PBEsol": -2.39}, {"member": "AlMeCl2", "note": "2p3/2 of Al in AlMeCl2, bonded to C and 2 Cl, and to 3 Ru of the surface; counted from free AlMeCl2's Al bonded to C and 2 Cl; its sort is unchecked against measurements", "r²SCAN": -3.43, "RPBE": -3.43, "PBEsol": -3.21}, {"member": "AlCl3", "note": "2p3/2 of Al in AlCl3, bonded to 3 Cl, and to 3 Ru of the surface; counted from free AlCl3's Al bonded to 3 Cl; its sort is unchecked against measurements", "r²SCAN": -4.03, "RPBE": -4.01, "PBEsol": -3.8}], "agreement": {"margin": 0.1, "all methods": {"on_each_member's_sign": {"agree": 4, "disagree": 0}, "on_each_pair's_order": {"agree": 6, "disagree": 0}}, "RPBE against r²SCAN": {"on_each_member's_sign": {"agree": 4, "disagree": 0}, "on_each_pair's_order": {"agree": 6, "disagree": 0}, "mean_difference": -0.0425, "mean_absolute_difference_as_percent_of_the_mean_size": 1.8, "mean_absolute_difference_in_changes_between_members_as_percent_of_their_mean_size": 5.9}, "PBEsol against r²SCAN": {"on_each_member's_sign": {"agree": 4, "disagree": 0}, "on_each_pair's_order": {"agree": 6, "disagree": 0}, "mean_difference": 0.163, "mean_absolute_difference_as_percent_of_the_mean_size": 5.6, "mean_absolute_difference_in_changes_between_members_as_percent_of_their_mean_size": 6.9}}}, {"quantity": "C 1s binding energy from the Fermi level, in eV", "methods_and_checks": ["Plane-wave PAW DFT in VASP 6.6.1, as the difference of total energies with and without a core hole, corrected on a surface for the hole's periodic images. Each functional takes the same structure, which r²SCAN+rVV10 in our DFT code relaxed, mostly from a learned potential's proposal. Each element's binding energies are tied to one measured line, so the functionals' agreement on their size shows little, and it's their changes between members that test them. The runs have a frozen core, and on our test molecules r²SCAN's 2p shifts of Al, Si, P and S were on average 6 to 7% larger than all-electron PySCF's, by up to 0.6 eV, and some metals' were off by as large a share or more. A small shift whose initial- and final-state parts nearly cancel can be off by a larger one. A member with unlike atoms of an element gives the sort that its note names. Unless the quantity names an element, that atom can be of another element from one member to the next, as the one that binds comes first. Outside metals each face has its own zero, its vacuum level, so a change of binding energy between faces includes that of their potentials, and spectra wouldn't show it as it stands. Members can differ in their site and coverage, and their own records have the known errors."], "members": [{"member": "AlMe3", "note": "1s of C in AlMe3, bonded to 3 H and Al, and to Ru of the surface; the mean of 2 at 283.45 and 1 at 283.98 in r²SCAN; its sort is unchecked against measurements", "r²SCAN": 283.63, "RPBE": 283.66, "PBEsol": 283.68}, {"member": "AlMe2Cl", "note": "1s of C in AlMe2Cl, bonded to 3 H and Al, and to Ru of the surface; its sort is unchecked against measurements", "r²SCAN": 283.4, "RPBE": 283.44, "PBEsol": 283.46}, {"member": "AlMeCl2", "note": "1s of C in AlMeCl2, bonded to 3 H and Al; its sort is unchecked against measurements", "r²SCAN": 282.85, "RPBE": 282.97, "PBEsol": 282.94}], "agreement": {"margin": 0.1, "all methods": {"on_each_member's_sign": {"agree": 3, "disagree": 0}, "on_each_pair's_order": {"agree": 3, "disagree": 0}}, "RPBE against r²SCAN": {"on_each_member's_sign": {"agree": 3, "disagree": 0}, "on_each_pair's_order": {"agree": 3, "disagree": 0}, "mean_difference": 0.0633, "mean_absolute_difference_as_percent_of_the_mean_size": 0.0, "mean_absolute_difference_in_changes_between_members_as_percent_of_their_mean_size": 11.5}, "PBEsol against r²SCAN": {"on_each_member's_sign": {"agree": 3, "disagree": 0}, "on_each_pair's_order": {"agree": 3, "disagree": 0}, "mean_difference": 0.0667, "mean_absolute_difference_as_percent_of_the_mean_size": 0.0, "mean_absolute_difference_in_changes_between_members_as_percent_of_their_mean_size": 5.1}}}, {"quantity": "shift from the substrate's own line, of a surface atom that the species has changed, in eV", "methods_and_checks": ["Plane-wave PAW DFT in VASP 6.6.1, as the difference of total energies with and without a core hole, corrected on a surface for the hole's periodic images. Each functional takes the same structure, which r²SCAN+rVV10 in our DFT code relaxed, mostly from a learned potential's proposal. Each element's binding energies are tied to one measured line, so the functionals' agreement on their size shows little, and it's their changes between members that test them. The runs have a frozen core, and on our test molecules r²SCAN's 2p shifts of Al, Si, P and S were on average 6 to 7% larger than all-electron PySCF's, by up to 0.6 eV, and some metals' were off by as large a share or more. A small shift whose initial- and final-state parts nearly cancel can be off by a larger one. A member with unlike atoms of an element gives the sort that its note names. Unless the quantity names an element, that atom can be of another element from one member to the next, as the one that binds comes first. Outside metals each face has its own zero, its vacuum level, so a change of binding energy between faces includes that of their potentials, and spectra wouldn't show it as it stands. Members can differ in their site and coverage, and their own records have the known errors."], "members": [{"member": "AlMe3", "note": "3d5/2 of surface Ru bonded to 9 Ru, and to Al and C of the species; its sort is unchecked against measurements", "r²SCAN": -0.3, "RPBE": -0.29, "PBEsol": -0.27}, {"member": "AlMe2Cl", "note": "3d5/2 of surface Ru bonded to 9 Ru, and to Al and C of the species; its sort is unchecked against measurements", "r²SCAN": -0.3, "RPBE": -0.29, "PBEsol": -0.27}, {"member": "AlMeCl2", "note": "3d5/2 of surface Ru bonded to 9 Ru, and to Cl and Al of the species; its sort is unchecked against measurements", "r²SCAN": -0.22, "RPBE": -0.21, "PBEsol": -0.19}, {"member": "AlCl3", "note": "3d5/2 of surface Ru bonded to 9 Ru, and to Cl and Al of the species; its sort is unchecked against measurements", "r²SCAN": -0.22, "RPBE": -0.21, "PBEsol": -0.18}], "agreement": {"margin": 0.1, "all methods": {"on_each_member's_sign": {"agree": 4, "disagree": 0}, "on_each_pair's_order": {"agree": 0, "disagree": 0, "too_close_to_tell": 6}}, "RPBE against r²SCAN": {"on_each_member's_sign": {"agree": 4, "disagree": 0}, "on_each_pair's_order": {"agree": 0, "disagree": 0, "too_close_to_tell": 6}, "mean_difference": 0.01, "mean_absolute_difference_as_percent_of_the_mean_size": 3.8, "mean_absolute_difference_in_changes_between_members_as_percent_of_their_mean_size": null}, "PBEsol against r²SCAN": {"on_each_member's_sign": {"agree": 4, "disagree": 0}, "on_each_pair's_order": {"agree": 0, "disagree": 0, "too_close_to_tell": 6}, "mean_difference": 0.0325, "mean_absolute_difference_as_percent_of_the_mean_size": 12.5, "mean_absolute_difference_in_changes_between_members_as_percent_of_their_mean_size": null}}}, {"quantity": "Cl 2p3/2 binding energy from the Fermi level, in eV", "methods_and_checks": ["Plane-wave PAW DFT in VASP 6.6.1, as the difference of total energies with and without a core hole, corrected on a surface for the hole's periodic images. Each functional takes the same structure, which r²SCAN+rVV10 in our DFT code relaxed, mostly from a learned potential's proposal. Each element's binding energies are tied to one measured line, so the functionals' agreement on their size shows little, and it's their changes between members that test them. The runs have a frozen core, and on our test molecules r²SCAN's 2p shifts of Al, Si, P and S were on average 6 to 7% larger than all-electron PySCF's, by up to 0.6 eV, and some metals' were off by as large a share or more. A small shift whose initial- and final-state parts nearly cancel can be off by a larger one. A member with unlike atoms of an element gives the sort that its note names. Unless the quantity names an element, that atom can be of another element from one member to the next, as the one that binds comes first. Outside metals each face has its own zero, its vacuum level, so a change of binding energy between faces includes that of their potentials, and spectra wouldn't show it as it stands. Members can differ in their site and coverage, and their own records have the known errors."], "members": [{"member": "AlMe2Cl", "note": "2p3/2 of Cl in AlMe2Cl, bonded to Al, and to Ru of the surface; its sort is unchecked against measurements", "r²SCAN": 198.98, "RPBE": 198.97, "PBEsol": 198.96}, {"member": "AlMeCl2", "note": "2p3/2 of Cl in AlMeCl2, bonded to Al, and to Ru of the surface; its sort is unchecked against measurements", "r²SCAN": 198.65, "RPBE": 198.67, "PBEsol": 198.67}, {"member": "AlCl3", "note": "2p3/2 of Cl in AlCl3, bonded to Al, and to Ru of the surface; its sort is unchecked against measurements", "r²SCAN": 198.63, "RPBE": 198.65, "PBEsol": 198.65}], "agreement": {"margin": 0.1, "all methods": {"on_each_member's_sign": {"agree": 3, "disagree": 0}, "on_each_pair's_order": {"agree": 2, "disagree": 0, "too_close_to_tell": 1}}, "RPBE against r²SCAN": {"on_each_member's_sign": {"agree": 3, "disagree": 0}, "on_each_pair's_order": {"agree": 2, "disagree": 0, "too_close_to_tell": 1}, "mean_difference": 0.01, "mean_absolute_difference_as_percent_of_the_mean_size": 0.0, "mean_absolute_difference_in_changes_between_members_as_percent_of_their_mean_size": 8.6}, "PBEsol against r²SCAN": {"on_each_member's_sign": {"agree": 3, "disagree": 0}, "on_each_pair's_order": {"agree": 2, "disagree": 0, "too_close_to_tell": 1}, "mean_difference": 0.00667, "mean_absolute_difference_as_percent_of_the_mean_size": 0.0, "mean_absolute_difference_in_changes_between_members_as_percent_of_their_mean_size": 11.4}}}]}